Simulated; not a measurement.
{"formula": "NbMnCoPt", "space_group": "Pmmm", "property": "electric field gradients and quadrupole couplings", "method": {"name": "r²SCAN", "program": "dft", "known_error": "These runs use the DFT code's usual PAW data, as the ground state did."}, "notes": ["The gradients are for atoms at rest. Vzz is the tensor's principal value of largest size. A coupling is the size of eQVzz/h, for the isotope's tabulated quadrupole moment Q (Stone, IAEA, INDC(NDS)-0833, 2021).", "Spin–orbit coupling is left out, which can move the gradients at and beside Pt. In our tests it moved some heavy elements' by next to nothing, and Bi's in Bi₂Se₃ by over half.", "We haven't compared a gradient at Pt with measurement, so the known error doesn't cover it.", "The gradients are those of the magnetic state, whose order, uneven filling of the orbitals or slight distortion can give a site a gradient or an asymmetry that the structure's symmetry forbids. Where it makes a site's atoms differ, the largest is given. An NQR line leaves out the hyperfine field of that order, which would split it.", "The remaining notes are on the crystal's structure and ground state.", "r²SCAN puts the magnetic metals Cr, Fe and Co too low in energy beside many of their compounds, so one that has been made can seem unstable, most of all where that element is among its competing phases.", "r²SCAN can give a metal moments that are too large, or that the real one lacks, and can choose the wrong order."], "caution": "Some of these results are doubtful; see the notes after them.", "values": {"sites": {"Nb": {"Vzz_1e21_V_per_m2": 1.98, "asymmetry": 0.72, "isotope": "93Nb", "quadrupole_coupling_size_MHz": 15.3, "highest_NQR_line_MHz": 2.44}, "Mn": {"Vzz_1e21_V_per_m2": -1.44, "asymmetry": 0.33, "isotope": "55Mn", "quadrupole_coupling_size_MHz": 11.5, "highest_NQR_line_MHz": 3.38}, "Co": {"Vzz_1e21_V_per_m2": -0.7, "asymmetry": 0.12, "isotope": "59Co", "quadrupole_coupling_size_MHz": 7.13, "highest_NQR_line_MHz": 1.52}, "Pt": {"Vzz_1e21_V_per_m2": -0.15, "asymmetry": 0.32, "Vzz_axis": "along a"}}}, "structure": {"cell": {"a": 3.73, "b": 3.791, "c": 3.963}, "sites": [["Nb", "1a", 0, 0, 0], ["Mn", "1d", 0.5, 0, 0.5], ["Co", "1f", 0.5, 0.5, 0], ["Pt", "1g", 0, 0.5, 0.5]], "relaxed_in": "r²SCAN", "starting_structure": "a calculated one from the Alexandria database"}, "ground_state": {"method": "r²SCAN", "program": "dft", "energy_above_hull_meV_per_atom": 155, "magnetic_order": "ferrimagnetic"}, "notes_on_the_results": {"notes": ["At Pt, a coarser mesh of k-points changes the gradient by 17%.", "By Löwdin's projections in the DFT code, Pt's d orbitals hold 8.93 electrons, and dxy + dx²−y² − (dxz + dyz)/2 − dz² is −0.07, with z along the axis of Vzz. These counts move charge from anions to cations, so they compare only between sites with like neighbours, and to about 0.03 electron. A positive imbalance makes Vzz more positive, but uneven p orbitals, which aren't counted, often outweigh it.", "The gradient at Pt is what is left of large parts that cancel.", "At Nb, Mn and Co, a coarser mesh of k-points may change the gradient by up to a quarter, or by 0.04 × 10²¹ V/m² where it is small."]}, "run_times": {"this_property": ["r²SCAN single point with electric field gradients (4 atoms, 17,640 k-points, spin-polarised): 3.4 min on 16 vCPUs (Intel Xeon).", "r²SCAN single point with electric field gradients on a coarser k-mesh as a check (4 atoms, 7,072 k-points, spin-polarised): 37 s on 16 vCPUs (Intel Xeon).", "r²SCAN single point (4 atoms, 3,718 k-points, spin-polarised): 46 s on 16 vCPUs (AMD EPYC).", "Together these used 77 vCPU-minutes."]}}